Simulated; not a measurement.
{"formula": "NbCoSb", "space_group": "F-43m", "property": "orbital make-up of the electronic states", "method": {"name": "r²SCAN, with Löwdin's projections of the states", "program": "our DFT code", "known_error": "In our tests on 61 crystals, our DFT code and VASP agreed within 0.05 eV on a centre and 1 point on a share nine times in ten, but another choice of orbitals often changes a share by 10 to 60% of itself, and typically moves a centre by 0.1 eV, or by 0.3 for an early metal's d and 0.7 for a metal's p."}, "notes": ["Our DFT code projects the states on free atoms' orbitals, made orthogonal by Löwdin's method, and our own script averages over energy, so counts and shares are approximate.", "A shell's centre is the mean energy of the middle 80% of its filled states, over all its element's atoms, and its marks are the means around their 10% and 90% points. Its count includes its share of the bonds, so a formally empty shell has one too.", "Energies are from the Fermi level, and states are counted down to −12 eV, or −17 for Nb 4d, Sb 5s and Sb 5p. A shell may have gaps between its marks, so its centre is a mean and needn't be a level. Weight in a distant band can pull a mark far out, and the centre too.", "Densities of states are of both spins, and are converged to about 5%, except beside narrow peaks and in dips. Those at the Fermi level are averaged over about 0.1 eV, so beside a steep edge they take in its tail.", "The rest of the states lies in shells that aren't named, such as most elements' outer s, or in no orbital, as between the atoms. Most metals' empty p shells aren't projected on, so their neighbours' counts and shares take in part of that weight.", "These states are calculated without spin–orbit coupling, which would split Sb 5p.", "The remaining notes are on the crystal's structure and ground state.", "r²SCAN puts the magnetic metals Cr, Fe and Co too low in energy beside many of their compounds, so one that has been made can seem unstable, most of all where that element is among its competing phases.", "r²SCAN can give a metal moments that are too large, or that the real one lacks, and can choose the wrong order."], "structure": {"cell": {"a": 5.947}, "sites": [["Nb", "4a", 0, 0, 0], ["Co", "4c", 0.25, 0.25, 0.25], ["Sb", "4b", 0.5, 0.5, 0.5]], "relaxed_in": "r²SCAN", "starting_structure": "a calculated one from the Materials Project"}, "values": {"filled_shells": {"Nb 4d": {"electrons_per_atom": 4.4, "centre_eV": -3.24, "lower_mark_eV": -6.7, "upper_mark_eV": -0.7}, "Co 3d": {"electrons_per_atom": 8.0, "centre_eV": -2.82, "lower_mark_eV": -4.5, "upper_mark_eV": -1.7}, "Sb 5s": {"electrons_per_atom": 1.4, "centre_eV": -11.38, "lower_mark_eV": -12.1, "upper_mark_eV": -8.8}, "Sb 5p": {"electrons_per_atom": 3.6, "centre_eV": -4.91, "lower_mark_eV": -6.6, "upper_mark_eV": -2.4}}, "states_at_the_fermi_level_per_eV_per_atom": 1.14, "mean_states_per_eV_per_atom_in_ranges_from_the_fermi_level": {"−1.5 to 0 eV": 0.25, "−0.3 to 0 eV": 0.72, "0 to 0.3 eV": 1.12, "0 to 1.5 eV": 1.21}, "shares_at_the_fermi_level_percent": {"Nb 4d": 69, "Co 3d": 23, "Sb 5p": 4, "Sb 5s": 1, "the rest": 2}, "states_at_the_fermi_level_per_eV_per_atom_of_its_element": {"Nb 4d": 2.36, "Co 3d": 0.8, "Sb 5s": 0.046, "Sb 5p": 0.12}}, "ground_state": {"method": "r²SCAN", "program": "our DFT code", "energy_above_hull_meV_per_atom": 159, "magnetic_order": "ferromagnetic"}, "notes_on_the_results": {"notes": ["Within 1.5 eV of the Fermi level the density of states, per eV and atom and averaged over about 0.1 eV, is highest (1.83) at +0.70 eV. It stays above half of that from −0.08 to +1.43 eV. Unaveraged, it is under 0.002, as in a gap or a very light band, from about −1.28 to −0.88 eV."]}, "run_times": {"this_property": ["Our DFT code, r²SCAN single point with density of states (3 atoms, 10×10×10 k-mesh, 19×19×19 k-mesh for the density of states, spin-polarised): 24 s on 4 vCPUs (AMD EPYC)."]}}